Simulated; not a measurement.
{"film": "amorphous In–Ga–Zn oxide (In:Ga:Zn = 5:1:3)", "defect": "one H in an oxygen vacancy", "method": "Plane-wave PAW DFT in VASP 6.6.1, with the potentials In_d, Ga_d_GW, Zn, O and H, at 450 eV, in a periodic amorphous cell of about 72 metal atoms, made self-consistent at the one k-point (¼, ¼, ¼). Each run begins with a rough one in PBEsol, which in a charged cell gives a BRMIX warning, as it starts from neutral atoms. Every run is a single point at a structure that r²SCAN relaxed in our DFT code, in a cell that a learned potential had quenched. A defect's structure is a minimum from a search about one site. It needn't be the lowest there, nor its charge the stable one. The cell has one defect for about 100 O, and a uniform background cancels any charge. Its O are matched to the perfect film's by the least movement, which also names any vacant site, and a distance from the defect is from the nearest of that site and its H. r²SCAN and LAK are meta-GGAs, and HSE06 is a screened hybrid. A shift is a core electron's binding energy, as XPS sees it, less its element's mean in the perfect cell. An initial-state shift has no hole, and is that of the depth of r²SCAN's 1s level, for the metals too. A shift with the hole comes from the cost in total energy of taking an electron from one atom's O 1s, In 3d, Ga 2p or Zn 2p shell and out of the cell, while the valence electrons relax, without spin, and the atoms and the other core electrons are held. That cost less the 1s level's depth is set against its mean over eight O, or two atoms of that metal, drawn at random from the perfect cell, and the difference is added to the initial-state shift. A defect's cell is aligned with the perfect one on the levels of the half of the atoms that lie furthest from the defect. The atoms described are any hydroxyl's O, the nearest metal to any H on metal and, where electrons are trapped, the nearby metal or pair of metals whose spheres gain most s electrons in r²SCAN. Beside an H, those must also match the metals that hold the electrons in our DFT code. If that leaves no O or no metal, the most changed one is added, which is that within 4 Å whose 1s level the defect moves most, up or down. In, Ga and Zn count as bonded to O within 2.65, 2.35 and 2.5 Å, and to H within 2.45, 2.2 and 2.25, and H to O within 1.3.", "film's_making": "The film is modelled by 6 cubic, periodic and stoichiometric cells of 168 atoms, with no surface and no hydrogen of their own. A learned potential cooled each from a melt, at 10 K/ps from 1,900 to 700 K, at no pressure. 2 more of this film's cells were dropped for beginning to crystallise. r²SCAN relaxed the cells to zero pressure, though a cube keeps a shear stress of about 1 GPa, and aged them: it put a vacancy (neutral, and +2) or a proton at each O, or a hydride beside each metal atom, relaxed, undid that and relaxed again, and kept any form that was over 0.04 eV lower with no O–O or metal–metal bond. A wider search can still find lower ones. A sputtered or ALD film isn't made so, and its structure may differ.", "known_errors": "An initial-state shift can have the wrong sign beside a defect: in our first 450 or so defects, r²SCAN's hole added 0.4 to 1.0 eV at a hydroxyl, and took 0.3 to 1.0 eV from a metal with trapped electrons, 0.2 ± 0.1 from a hydride's metal and 0.1 ± 0.2 from an O beside a vacancy. Beside a charged defect that was alone, with no free carriers, the shifts would be roughly 0.2 eV higher for each positive charge and lower for each negative one, which can be 100% of them, and that isn't added. The few drawn atoms leave the zero of the shifts with a hole unsure by about 0.04 eV, or 8% of a shift of 0.5 eV. In five defects' cells, a cutoff of 600 eV or four k-points moved r²SCAN's shifts by at most 0.01 eV, or 2% of their mean size. Between gases, such shifts were within about 5% of those of PySCF with all electrons, though each metal had only two or three gases. No larger cell was tried, and no second code has repeated a film.", "lab_check": "Against hydroxyls' measured O 1s shifts in eight crystalline hydroxides and oxyhydroxides, r²SCAN's were 14% (0.16 eV) off on average, mostly too small, which passes our bar of 25%. LAK's and HSE06's were 12% off. In amorphous InGaZnO₄, ZnGa₂O₄ and ZnAl₂O₄, seven separations of O 1s from a metal's line, less the same in that metal's own oxide, were 92% (0.23 eV) off in r²SCAN, which misses that bar, though the sources themselves scatter by 0.1 to 0.3 eV. The shifts of metal–metal bonds in GaSe and InSe had the right sign and were 33% too small, but are too few for a test. No shift at a vacancy or a hydride was checked.", "series": "XPS shifts: single H atoms in oxygen vacancies in amorphous In–Ga–Zn oxide (In:Ga:Zn = 5:1:3)", "cell": {"name": "cell 1, site 163", "atoms_with_no_defect": "In40 Ga8 Zn24 O96", "side_Å": 12.89, "film's_density_g/cm³": 6.31}, "charge": "+1", "hydrogen_is": "H on metal", "metals_about_the_vacant_site_in_the_perfect_film": "In2Zn", "atoms_within_4_Å_of_the_defect_or_described_below,_by_their_numbers_in_this_cell,_xyz_in_Å": "the vacant site: -0.02 0.17 0.19; H 167: 0.00 0.00 0.00; In 20: 1.12 -1.53 -0.01; In 3: -1.16 1.06 -1.34; Zn 57: 0.82 2.05 0.99; O 136: -0.40 2.75 -0.34; O 127: -1.10 1.26 2.44; O 146: 1.70 -1.10 -2.02; O 121: 2.54 1.44 -0.04; O 73: 1.58 -1.41 1.98; O 128: -2.03 -0.86 -1.87; O 124: -0.56 -2.97 -0.19; In 18: 0.44 -0.01 3.34; Zn 66: -1.55 -2.44 1.37; O 130: 0.41 1.50 -2.81; O 152: -2.99 1.40 -0.14; O 100: 1.91 1.46 2.61; O 119: -1.13 -1.44 3.07; O 99: -3.14 -1.27 1.11; Zn 69: -2.24 3.18 0.30; In 19: -2.82 -0.07 2.85; Zn 61: 1.04 -0.07 -3.73; In 14: 3.59 0.44 1.65", "atoms": [{"line": "O 1s of atom 127", "is": "the most changed O within 4 Å", "neighbours_(and_how_many_O_each_metal_has)": "Ga at 1.82 Å (4 O), In at 2.19 Å (6 O), In at 2.21 Å (6 O)", "from_the_defect_Å": 2.72, "in_the_perfect_film": "Ga at 1.80 Å (4 O), In at 2.15 Å (6 O), In at 2.19 Å (6 O)", "moved_from_there_Å": 0.14, "initial-state_shift_in_r²SCAN_eV": 0.14, "of_which_the_change_from_the_perfect_film_eV": 0.31, "shift_with_the_hole_eV": {"r²SCAN": 0.21, "LAK": 0.23, "HSE06": 0.23}}, {"line": "In 3d of atom 20", "is": "the nearest metal to an H on metal", "neighbours": "O at 2.05, 2.13, 2.22 and 2.30 Å; H at 1.89 Å; nearest metal Ga at 2.95 Å", "from_the_defect_Å": 1.89, "in_the_perfect_film": "O at 2.05, 2.06, 2.14, 2.28 and 2.32 Å; nearest metal Ga at 2.95 Å", "moved_from_there_Å": 0.01, "initial-state_shift_in_r²SCAN_eV": 1.01, "of_which_the_change_from_the_perfect_film_eV": 0.51, "shift_with_the_hole_eV": {"r²SCAN": 0.8, "LAK": 0.82, "HSE06": 0.86}}], "other_atoms_within_4_Å": {"columns": "the atom (and its neighbours), its distance from the defect in Å, its initial-state shift in r²SCAN, and the change in that from the perfect film, in eV", "rows": ["In 3 (5 O and 1 H, was 6 O) 2.06 0.24 0.49", "Zn 57 (4 O, was 5 O) 2.21 0.29 0.47", "O 136 (In2Zn2) 2.66 0.05 0.21", "O 146 (In2GaZn) 2.86 0.86 0.14", "O 121 (In2GaZn) 2.86 0.09 0.07", "O 73 (In2Ga) 2.87 0.46 0.21", "O 128 (In4) 2.89 0.53 0.00", "O 124 (In3Zn) 3.03 0.98 -0.07", "In 18 (6 O) 3.19 -0.03 0.04", "Zn 66 (4 O) 3.20 0.17 -0.02", "O 130 (In3Zn) 3.21 -0.07 0.06", "O 152 (In2Zn2) 3.23 -0.42 -0.01", "O 100 (In2Zn2) 3.35 0.26 0.07", "O 119 (In3Zn) 3.48 -0.10 -0.04", "O 99 (In3Zn) 3.56 -0.05 -0.14", "Zn 69 (4 O) 3.75 -0.30 0.03", "In 19 (6 O) 3.87 -0.22 -0.05", "Zn 61 (4 O) 3.87 0.31 0.07", "In 14 (5 O) 3.90 0.08 0.02"]}, "initial-state_shifts_in_r²SCAN_of_the_cell's_95_O": {"mean_change_from_the_perfect_film_of_the_12_within_4_Å_eV": 0.07, "greatest_eV": {"here": 1.22, "at_the_same_sites_in_the_perfect_film": 1.18}, "number_over_+0.8_eV": {"here": 3, "at_the_same_sites_in_the_perfect_film": 2}}, "rough_addition_to_the_shifts_beside_the_defect_if_it_were_alone,_with_no_background_or_free_carriers,_as_a_point_charge_in_the_film's_calculated_static_permittivity_eV": 0.18, "mean_seconds_for_one_hole_on_16_vCPUs,_with_the_last_two_starting_from_r²SCAN's_orbitals": {"the start in PBEsol": 216, "r²SCAN": 376, "LAK": 491, "HSE06": 2272}, "run_times": ["r²SCAN ground state, with core levels and field gradients, in VASP, 2 runs (168 atoms): 529 to 720 s each on 16 vCPUs (Intel Xeon).", "single points with a core hole in r²SCAN, then LAK, then HSE06, in VASP, 2 runs (168 atoms): 3,019 to 3,693 s each on 16 vCPUs (AMD EPYC, Intel Xeon).", "LAK ground state, with core levels and field gradients, in VASP (168 atoms): 1,095 s on 16 vCPUs (AMD EPYC).", "HSE06 ground state, with core levels and field gradients, in VASP (168 atoms): 4,118 s on 16 vCPUs (Intel Xeon)."]}